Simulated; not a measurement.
{"formula": "Zr2PTe2", "space_group": "R-3m", "property": "orbital make-up of the electronic states", "method": {"name": "r²SCAN+rVV10, with Löwdin's projections of the states", "program": "our DFT code", "known_error": "In our tests on 61 crystals, our DFT code and VASP agreed within 0.05 eV on a centre and 1 point on a share nine times in ten, but another choice of orbitals often changes a share by 10 to 60% of itself, and typically moves a centre by 0.1 eV, or by 0.3 for an early metal's d and 0.7 for a metal's p."}, "notes": ["Our DFT code projects the states on free atoms' orbitals, made orthogonal by Löwdin's method, and our own script averages over energy, so counts and shares are approximate.", "A shell's centre is the mean energy of the middle 80% of its filled states, over all its element's atoms, and its marks are the means around their 10% and 90% points. Its count includes its share of the bonds, so a formally empty shell has one too.", "Energies are from the Fermi level, and states are counted down to −17 eV. A shell may have gaps between its marks, so its centre is a mean and needn't be a level. Weight in a distant band can pull a mark far out, and the centre too.", "Densities of states are of both spins, and are converged to about 5%, except beside narrow peaks and in dips. Those at the Fermi level are averaged over about 0.1 eV, so beside a steep edge they take in its tail.", "The rest of the states lies in shells that aren't named, such as most elements' outer s, or in no orbital, as between the atoms. Most metals' empty p shells aren't projected on, so their neighbours' counts and shares take in part of that weight.", "These states are calculated without spin–orbit coupling, which would split Te 5p."], "structure": {"cell": {"a": 3.835, "c": 29.634}, "sites": [["Zr", "6c", 0, 0, 0.3821], ["P", "3a", 0, 0, 0], ["Te", "6c", 0, 0, 0.2213]], "relaxed_in": "r²SCAN+rVV10", "starting_structure": "a calculated one from the Materials Project"}, "values": {"filled_shells": {"Zr 4d": {"electrons_per_atom": 3.1, "centre_eV": -2.88, "lower_mark_eV": null, "upper_mark_eV": -0.7}, "P 3p": {"electrons_per_atom": 3.8, "centre_eV": -4.02, "lower_mark_eV": -5.2, "upper_mark_eV": -2.4}, "Te 5s": {"electrons_per_atom": 1.8, "centre_eV": -10.94, "lower_mark_eV": -11.7, "upper_mark_eV": -8.1}, "Te 5p": {"electrons_per_atom": 4.3, "centre_eV": -2.51, "lower_mark_eV": -4.3, "upper_mark_eV": -1.0}}, "states_at_the_fermi_level_per_eV_per_atom": 0.34, "mean_states_per_eV_per_atom_in_ranges_from_the_fermi_level": {"−1.5 to 0 eV": 0.49, "−0.3 to 0 eV": 0.33, "0 to 0.3 eV": 0.38, "0 to 1.5 eV": 0.34}, "shares_at_the_fermi_level_percent": {"Zr 4d": 64, "Te 5p": 25, "P 3p": 5, "Te 5s": 1, "the rest": 5}, "states_at_the_fermi_level_per_eV_per_atom_of_its_element": {"Zr 4d": 0.54, "P 3p": 0.087, "Te 5s": 0.007, "Te 5p": 0.21}}, "ground_state": {"method": "r²SCAN+rVV10", "program": "our DFT code", "energy_above_hull_meV_per_atom": 0, "magnetic_order": "none"}, "notes_on_the_results": {"notes": ["Part of Zr 4d lies far down, among the s bands, which pull its lower mark down to −7.8 eV, so that isn't given as a value.", "Within 1.5 eV of the Fermi level the density of states, per eV and atom and averaged over about 0.1 eV, is highest (0.92) at the lower end of that range. Within 1.5 eV of the Fermi level it is lowest (0.20) at +0.45 eV."]}, "run_times": {"this_property": ["Our DFT code, r²SCAN+rVV10 single point with density of states (5 atoms, 11×11×11 k-mesh, 20×20×20 k-mesh for the density of states): 21 s on 16 vCPUs (AMD EPYC)."]}}